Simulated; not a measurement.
{"formula": "CaLaGa", "space_group": "Cmcm", "property": "relaxed structure and formation energy", "method": {"name": "r²SCAN", "program": "dft", "known_error": "On alloys and other crystals with few anions or none in our tests, it missed measured formation enthalpies by 0.05 eV per atom and volumes by 1.5% on average. Its competing phases and elements may have used any of our builds. Put on one zero, their energies agreed within 0.13 meV per atom in nine of ten, but about one magnetic run in fifty ended in another state."}, "notes": ["A learned potential took the relaxation's first steps, and DFT finished it. No distortion of lower symmetry was looked for, except any that an order of spins or orbitals brings, so the crystal may be unstable against one.", "The hull is built from a list of measured and predicted phases of these elements, in the same method. Most of those were relaxed by a learned potential and then loosely by DFT, which in a few left the potential's cell as it was.", "The states at the Fermi level are averaged over about 0.1 eV.", "The formation energy is relative to fcc Ca, double hcp La and α-Ga.", "r²SCAN can give a metal moments that are too large, or that the real one lacks, and can choose the wrong order."], "structure": {"cell": {"a": 4.551, "b": 20.404, "c": 4.261}, "sites": [["Ca", "4c", 0, 0.1949, 0.25], ["La", "4c", 0, 0.4213, 0.25], ["Ga", "4c", 0, 0.0378, 0.25]], "relaxed_in": "r²SCAN", "before_relaxation": {"source": "a calculated one from the Alexandria database", "space_group": "Cmcm", "cell": {"a": 4.542, "b": 20.359, "c": 4.249}, "sites": [["Ca", "4c", 0, 0.1953, 0.25], ["La", "4c", 0, 0.4209, 0.25], ["Ga", "4c", 0, 0.0383, 0.25]]}}, "values": {"formation_energy_eV_per_atom": -0.453, "energy_above_hull_meV_per_atom": 64, "cohesive_energy_eV_per_atom": 3.4, "band_gap_eV": 0.0, "states_at_fermi_level_per_eV_per_atom": 0.52, "unenhanced_sommerfeld_coefficient_mJ_per_K2_per_mol_of_atoms": 1.23, "density_g_per_cm3": 4.17, "volume_Å3_per_atom": 32.98, "magnetic_order": "ferromagnetic", "kind_of_order_is_decided_in_this_method": true, "net_moment_μB_per_formula_unit": 0.11, "dimensions_of_bonding": 3, "is_polar": false, "nearest_neighbours_Å": {"Ga–Ga": 2.63, "Ca–Ga": 3.21, "La–Ga": 3.23}, "neighbours": {"Ca": "1 Ga at 3.21 Å, 4 Ca at 3.84 Å and 4 La at 3.92 Å", "La": "6 Ga (4 at 3.23 and 2 at 3.29 Å), 2 La at 3.85 Å and 4 Ca at 3.92 Å", "Ga": "2 Ga at 2.63 Å (108° apart), 1 Ca at 3.21 Å and 6 La (4 at 3.23 and 2 at 3.29 Å)"}, "lowest_mixture_of_other_formulas": [{"formula": "La5Ga3", "space_group": "P4/ncc", "share_of_atoms": 0.524, "formation_energy_eV_per_atom": -0.557, "structure_is_from": "the Materials Project"}, {"formula": "Ca28Ga11", "space_group": "Imm2", "share_of_atoms": 0.464, "formation_energy_eV_per_atom": -0.362, "structure_is_from": "the Materials Project"}, {"formula": "LaGa", "space_group": "Cmcm", "share_of_atoms": 0.012, "formation_energy_eV_per_atom": -0.69, "structure_is_from": "the Materials Project"}], "energy_above_that_mixture_meV_per_atom": 16}, "notes_on_the_results": {"notes": ["The crystal lies 64 meV per atom above another structure of this formula, one from Alexandria in space group P6_3/mmc. That structure has a formation energy of −0.516 eV per atom and 28.6 Å³ per atom, and is listed with 6 atoms in its primitive cell. On its own mesh of k-points, that structure's gap is zero in r²SCAN."]}, "run_times": {"relaxation_and_ground_state": ["The learned potential PET-MAD, first guess at the structure, which DFT may not use (6 atoms): 8 s on 4 vCPUs (AMD EPYC).", "r²SCAN single point, 10 runs: from 7 s (6 atoms, 168 k-points, light settings) to 40 s (6 atoms, 168 k-points, spin-polarised, light settings) on 4 vCPUs (Intel Xeon), summing to 3.4 min.", "r²SCAN single point, 5 runs (spin-polarised): from 23 s (12 atoms, 120 k-points, light settings) to 1.7 min (6 atoms, 480 k-points) on 16 vCPUs (Intel Xeon), summing to 3.8 min.", "r²SCAN relaxation, 3 runs: from 9 s (6 atoms, 243 k-points, 5 steps) to 42 s (12 atoms, 100 k-points, spin-polarised, 6 steps) on 16 vCPUs (Intel Xeon), summing to 72 s.", "r²SCAN single point with band energies (6 atoms, 480 k-points, bands at 194 k-points, spin-polarised): 53 s on 16 vCPUs (Intel Xeon).", "Together these used 1.8 vCPU-hours."]}}